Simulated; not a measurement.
{"formula": "YScZnAl", "space_group": "F-43m", "property": "orbital make-up of the electronic states", "method": {"name": "r²SCAN, with Löwdin's projections of the states", "program": "our DFT code", "known_error": "In our tests on 61 crystals, our DFT code and VASP agreed within 0.05 eV on a centre and 1 point on a share nine times in ten, but another choice of orbitals often changes a share by 10 to 60% of itself, and typically moves a centre by 0.1 eV, or by 0.3 for an early metal's d and 0.7 for a metal's p."}, "notes": ["Our DFT code projects the states on free atoms' orbitals, made orthogonal by Löwdin's method, and our own script averages over energy, so counts and shares are approximate.", "A shell's centre is the mean energy of the middle 80% of its filled states, over all its element's atoms, and its marks are the means around their 10% and 90% points. Its count includes its share of the bonds, so a formally empty shell has one too.", "In our tests against measurement (in arXiv:1505.05245 and arXiv:2007.11150), r²SCAN put the d states of Zn and Cd 1.6 to 3.2 eV too high.", "Energies are from the Fermi level, and states are counted down to −17 eV. A shell may have gaps between its marks, so its centre is a mean and needn't be a level. Weight in a distant band can pull a mark far out, and the centre too.", "Densities of states are of both spins, and are converged to about 5%, except beside narrow peaks and in dips. Those at the Fermi level are averaged over about 0.1 eV, so beside a steep edge they take in its tail.", "The rest of the states lies in shells that aren't named, such as most elements' outer s, or in no orbital, as between the atoms. Most metals' empty p shells aren't projected on, so their neighbours' counts and shares take in part of that weight.", "The d shells of Y and Sc are wide enough to take in part of the neighbours' states, so their weight in the filled states and at the Fermi level can be too high."], "values": {"filled_shells": {"Y 4d": {"electrons_per_atom": 2.6, "centre_eV": -1.99, "lower_mark_eV": -4.9, "upper_mark_eV": -0.3}, "Sc 3d": {"electrons_per_atom": 1.9, "centre_eV": -1.44, "lower_mark_eV": -4.4, "upper_mark_eV": -0.2}, "Zn 3d": {"electrons_per_atom": 9.9, "centre_eV": -7.27, "lower_mark_eV": -7.3, "upper_mark_eV": -7.2}, "Al 3p": {"electrons_per_atom": 2.7, "centre_eV": -1.96, "lower_mark_eV": -4.7, "upper_mark_eV": -0.7}}, "states_at_the_fermi_level_per_eV_per_atom": 0.58, "mean_states_per_eV_per_atom_in_ranges_from_the_fermi_level": {"−1.5 to 0 eV": 0.61, "−0.3 to 0 eV": 0.66, "0 to 0.3 eV": 0.52, "0 to 1.5 eV": 0.83}, "shares_at_the_fermi_level_percent": {"Sc 3d": 46, "Y 4d": 36, "Al 3p": 4, "Zn 3d": 1, "the rest": 14}, "states_at_the_fermi_level_per_eV_per_atom_of_its_element": {"Y 4d": 0.83, "Sc 3d": 1.06, "Zn 3d": 0.014, "Al 3p": 0.091}}, "structure": {"cell": {"a": 6.954}, "sites": [["Y", "4a", 0, 0, 0], ["Sc", "4b", 0.5, 0.5, 0.5], ["Zn", "4c", 0.25, 0.25, 0.25], ["Al", "4d", 0.75, 0.75, 0.75]], "relaxed_in": "r²SCAN", "starting_structure": "a calculated one from the Alexandria database"}, "ground_state": {"method": "r²SCAN", "program": "our DFT code", "energy_above_hull_meV_per_atom": 24, "magnetic_order": "none"}, "notes_on_the_results": {"notes": ["Within 1.5 eV of the Fermi level the density of states, per eV and atom and averaged over about 0.1 eV, is highest (1.71) at the upper end of that range. Within 1.5 eV of the Fermi level it is lowest (0.41) at +0.65 eV."]}, "run_times": {"this_property": ["Our DFT code, r²SCAN single point with density of states (4 atoms, 9×9×9 k-mesh, 16×16×16 k-mesh for the density of states): 17 s on 4 vCPUs (AMD EPYC)."]}}